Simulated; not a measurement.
{"formula": "La2Au3Ga4Al", "space_group": "P-4m2", "property": "surface energy and work function", "of": {"face": "(1 0 0)", "terminations": ["LaAu2Ga2, with LaAuGa2Al at 2.17 Å beneath it as cut", "LaAuGa2Al, with LaAu2Ga2 at 2.18 Å beneath it as cut"]}, "method": {"name": "r²SCAN on a slab", "program": "dft", "known_error": "In our r²SCAN tests, work functions were 0.2 eV too low on average and up to 0.7 (37 faces of 16 crystals), and five elements' mean surface energies within 21% of measurement; compounds' are untested."}, "notes": ["The surface stress is rough: in our test on one face of a metal, it went from 0.8 to 1.9 N/m with the mesh and the thickness.", "The cut breaks 12.7 La–Ga (3.32 to 3.48 Å), 10.5 La–Au (3.33 to 3.50 Å), 6.3 Au–Ga (2.60 to 2.64 Å), 4.2 Au–Al (3.08 Å), 4.2 Ga–Ga (3.08 Å), 2.1 Ga–Al (2.64 Å) and 2.1 La–Al (3.50 Å) bonds per nm², for the two new faces together.", "The slab's two sides differ, so its energy and stress are their means, and any pair of numbers is in the order of the terminations.", "The slab is bare and stoichiometric. A learned potential (PET-OMat) chose its cut and starting positions, from which r²SCAN relaxed it, with its middle held. A reconstruction may have been missed, and no other thickness was tried.", "The values leave out spin–orbit coupling."], "structure": {"cell": {"a": 4.349, "c": 10.907}, "sites": [["La", "2g", 0, 0.5, 0.2512], ["Au", "1a", 0, 0, 0], ["Au", "2g", 0, 0.5, 0.6309], ["Ga", "1c", 0.5, 0.5, 0.5], ["Ga", "1d", 0, 0, 0.5], ["Ga", "2g", 0, 0.5, 0.8631], ["Al", "1b", 0.5, 0.5, 0]], "relaxed_in": "r²SCAN", "starting_structure": "a calculated one from the Alexandria database", "slab": {"atoms": 30, "thickness_A": 13.0, "surface_cell": {"a": 4.35, "b": 10.91, "gamma": 90.0}}}, "values": {"mean_surface_energy_J_per_m2": 1.19, "work_function_eV": [3.95, 4.04], "mean_tensile_surface_stress_averaged_over_directions_N_per_m": 1.8, "outer_atoms_move_out_from_slab_middle_A": [{"La": -0.13, "Au": {"least": -0.28, "greatest": 0.04}, "Ga": {"least": 0.13, "greatest": 0.25}}, {"La": -0.09, "Au": -0.05, "Ga": {"least": 0.0, "greatest": 0.17}, "Al": 0.13}]}, "ground_state": {"method": "r²SCAN", "program": "dft", "energy_above_hull_meV_per_atom": 20, "magnetic_order": "none"}, "run_times": {"this_property": ["The learned potential PET-OMat, first guess at the structure, which DFT may not use (10 atoms): 10 s on 4 vCPUs (AMD EPYC).", "The learned potential PET-OMat, screening and relaxations of candidate slabs, 3 runs (at most 112 atoms): from 30 s (1 face) to 4.0 min (13 faces) on 16 vCPUs, summing to 5.3 min.", "r²SCAN relaxation in a fixed cell, 4 runs (cell with vacuum): from 22 s (10 atoms, 81 k-points, 4 steps) to 2.9 min (40 atoms, 18 k-points, 6 steps) on 16 vCPUs, summing to 4.8 min.", "r²SCAN single point, 7 runs: from 20 s (10 atoms, 1,014 k-points) to 2.5 min (10 atoms, 1,125 k-points) on 16 vCPUs (Intel Xeon), summing to 8.1 min.", "r²SCAN single point (10 atoms, 169 k-points, cell with vacuum): 36 s on 4 vCPUs (Intel Xeon).", "Together these used 4.9 vCPU-hours.", "These runs were for 4 cuts of its faces together."]}}